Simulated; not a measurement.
{"formula": "MgZnTeSe", "space_group": "R3m", "property": "point defect", "of": {"defect": "F on Te's site"}, "method": {"name": "r²SCAN+rVV10 supercell at one k-point, searched from several starting structures in PBEsol, corrected for its size, and set against HSE06's band edges", "program": "VASP 6.6.1, with our DFT code for the band edges and the permittivity, and pydefect 0.10.1 for the correction"}, "notes": ["Charges from +1 to −1 were calculated, in a supercell of 48 atoms whose images lie 11.3 Å apart. There, at one mean-value k-point, away from Γ, VASP relaxed twelve defect structures with PBEsol, and then, with r²SCAN+rVV10, the best at each charge that the defect held. A relaxation stops, often at its first step in the second functional, once it is predicted to gain under 4 meV more in the first or 8 meV in the second, and that gain is counted. One that runs out of steps may have up to 50 meV left. The size correction (after Kumagai and Oba) uses a static permittivity of 8.4.", "F₂ is taken as no richer than at 1000 K and 1 bar, and all else is at 0 K.", "The remaining notes are on the crystal's structure and ground state.", "The gap in r²SCAN+rVV10 is typically 20 to 30% too narrow, by our tests.", "With spin–orbit coupling a gap in r²SCAN+rVV10 is usually too narrow, so it needn't be nearer the real one than the gap without."], "caution": "Some of these results are doubtful; see the notes after them.", "values": {"host_band_gap_eV": 2.54, "stable_charges": [1, -1], "transition_levels": [{"charges": "+1/-1", "above_valence_band_eV": 1.52, "below_conduction_band_eV": 1.01}], "formation_energy_with_fermi_level_at_valence_band_top_eV": {"+1": 1.28, "-1": 4.33}, "formation_energy_with_fermi_level_in_mid_gap_eV": 2.55, "growth_for_these_energies": {"favours_the_defect": "most", "chemical_potentials_from_elements_at_0_K_eV": {"F": -5.16, "Te": -1.07}, "in_equilibrium_with": ["the phases into which the crystal would decompose, in its place", "elemental Zn", "solid MgSe from the Materials Project", "solid ZnTe from the Materials Project", "solid MgF₂ from the Materials Project", "solid ZnSe from the Materials Project"]}}, "structure": {"cell": {"a": 4.263, "c": 20.817}, "sites": [["Mg", "3a", 0, 0, 0], ["Zn", "3a", 0, 0, 0.4881], ["Te", "3a", 0, 0, 0.8654], ["Se", "3a", 0, 0, 0.37]], "relaxed_in": "r²SCAN+rVV10", "starting_structure": "a calculated one, made by putting other elements into a structure from the Materials Project or the Crystallography Open Database and relaxing it with the learned potential PET-OMat"}, "ground_state": {"method": "r²SCAN+rVV10", "program": "our DFT code", "energy_above_hull_meV_per_atom": 38, "magnetic_order": "none"}, "notes_on_the_results": {"notes": ["Aligned by the mean electrostatic potential, HSE06's valence-band top lies 0.27 eV below r²SCAN+rVV10's, and its conduction-band bottom 0.10 eV above r²SCAN+rVV10's, whose gap is 2.16 eV with the supercell's settings. These values leave out spin–orbit coupling, which narrows the ground state's gap by 0.25 eV. Unless it is said below, a deep level stays put while those edges move, so its depth changes by that edge's shift.", "The level (+1/−1) takes more than one electron at once (negative U), and there the charge 0 lies 0.29 eV higher with its electron self-trapped (and its self-interaction taken out).", "At a charge of +1, it has 1 Mg at 1.90 Å and 1 Zn at 2.06 Å, where Te had 3 Zn at 2.63 Å and 1 Mg at 2.80 Å (of which 2 Zn are now 3.79 Å away), and lies 0.9 Å off the site. At a charge of −1, it has 1 Mg at 1.89 Å and 1 Zn at 2.05 Å, where Te had 3 Zn at 2.63 Å and 1 Mg at 2.80 Å (of which 2 Zn are now 3.20 Å away), and lies 1.3 Å off the site, and 2 Zn atoms have moved 0.9 Å towards the defect's site.", "These energies put the crystal 38 meV per atom above its competing phases of other formulas, so it is taken as level with them, which narrows the chemical potentials' range or fixes them.", "The following capture's numbers are only for information, and aren't settled, since one of its two states is never stable. At a charge of 0 the defect can capture a hole from the valence-band top, which frees 1.81 eV. The atoms then move, by 8.0 amu^½ Å in mass-weighted distance, and give 0.89 eV to phonons, so the emission peaks at 0.92 eV. Of that relaxation, 0.09 eV is the correction for the cell's size, mostly for the ions' polarisation beyond it. The motion and its forces are only those within the cell. By the forces that set off that motion, the phonons' mean energy is 17 meV, and so the Huang–Rhys factor is 54. That makes the band 0.29 eV wide at half its height in the cold, and 0.51 eV at 300 K. The two states' parabolas cross 0.24 eV up, which is the classical barrier to capture without light. Any error in HSE06's gap passes into these energies. This capture is at the level (+1/0), 1.81 eV above the valence-band top and 0.73 eV below the conduction-band bottom. That isn't among the levels above, since the state at a charge of 0 misses being stable by 0.29 eV where it comes nearest. In that state the electron traps itself. 40% of its orbital is on one Zn, with 18% in all on two Te and 10% on one Se nearby. The Zn's bond to Se, of 2.39 Å, lengthens by 0.15 Å, and its 2 bonds to Te, of 2.54 Å, lengthen by between 0.17 and 0.20 Å. The Zn moves 0.85 Å relative to those neighbours.", "With the Fermi level at the valence-band top, the formation energy is 3.09 eV at a charge of 0. By these runs that charge is never stable.", "Only the nearest neighbours are listed, so longer bonds may be left out. HSE06 often makes so wide a gap too narrow, by a few tenths of an eV or, in the widest, by over 2 eV, so levels may lie further from one edge or both than is given, and one just inside the true gap may be missed. The edges' error also passes into the formation energies of charged states, and of those with a shallow or localised carrier."], "on_the_method": {"known_error": "Twenty donors' levels were 0.15 eV from measured ones on average, but the seven deeper than 0.1 eV were 0.4 off and the worst 1.4; formation energies were 0.5 eV off for Schottky and Frenkel pairs, nearly all in halides, and a like calculation of neutral oxygen vacancies was 0.8 eV off."}}, "run_times": {"this_property": ["Our DFT code, r²SCAN single point, 2 runs (4 atoms): 8 s (108 k-points) and 24 s (392 k-points) on 4 vCPUs.", "Our DFT code, r²SCAN single point with band energies, 2 runs (4 atoms, 108 k-points): 4 s (bands at 3 k-points) and 12 s (bands at 68 k-points) on 4 vCPUs (Intel Xeon).", "Our DFT code, HSE06 single point (4 atoms, 108 k-points): 14 s on 16 vCPUs (AMD EPYC).", "Our DFT code, r²SCAN single point with band energies (4 atoms, 196 k-points, bands at 4 k-points): 7 s on 4 vCPUs (AMD EPYC).", "Our DFT code, r²SCAN DFPT Γ-point phonons, permittivity and Born charges with their ground state (4 atoms, 196 k-points, further k-points of its own for the field's response): 57 s on 4 vCPUs (AMD EPYC).", "pydefect, finite-size charge corrections, 16 runs: 2 to 5 s each on 4 vCPUs (AMD EPYC), summing to 52 s.", "Its runs, timed or not, include those on the perfect crystal, and any on an element, but not those behind its hull of competing phases."]}}